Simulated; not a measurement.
{"formula": "Ba3Nb2O8", "space_group": "R-3m", "property": "lattice thermal conductivity", "of": {"temperature_K": 300}, "method": {"name": "harmonic phonons by finite displacements in r²SCAN", "program": "Our DFT code for the forces and phonopy 4.13 for the interpolation, with our own scripts for the force constants and sums", "known_error": "In our tests of r²SCAN, 11 of 136 crystals with a measured structure had an imaginary mode, and in 7 crystals whose lowest mode was at 20i to 73i cm⁻¹, VASP's lay within 9 cm⁻¹ of it."}, "notes": ["The remaining notes are on the crystal's structure and ground state.", "In a wide-gap oxide of Ti, V, Nb, Ta, Mo or W, the gap in r²SCAN is typically 0 to 15% below the measured edge of absorption, by our tests."], "caution": "Some of these results are doubtful; see the notes after them.", "values": {"conductivity_W_per_m_K": null}, "structure": {"cell": {"a": 6.06, "c": 21.367}, "sites": [["Ba", "3a", 0, 0, 0], ["Ba", "6c", 0, 0, 0.1993], ["Nb", "6c", 0, 0, 0.4055], ["O", "6c", 0, 0, 0.3196], ["O", "18h", 0.1663, 0.8337, 0.5655]], "relaxed_in": "r²SCAN", "starting_structure": "a measured one from the Crystallography Open Database"}, "ground_state": {"method": "r²SCAN", "program": "our DFT code", "energy_above_hull_meV_per_atom": 24, "magnetic_order": "none"}, "notes_on_the_results": {"notes": ["No conductivity was calculated, since the Boltzmann equation needs every phonon to be real.", "There are imaginary modes at 4 of the 4 wavevectors that were calculated. The lowest calculated mode is 47i cm⁻¹ at Γ. It has 100% of its kinetic energy on O, and moves the atoms mostly perpendicular to c. O moves furthest. So the crystal would distort at 0 K, unless zero-point motion prevents it. Heat can make such a structure stable, which harmonic phonons can't show."]}, "run_times": {"this_property": ["Our DFT code, r²SCAN single point, 13 runs (13 atoms, 4×4×4 k-mesh): 9 to 22 s each on 4 vCPUs (AMD EPYC), summing to 4.2 min.", "Our DFT code, r²SCAN single point, 32 runs (26 atoms, 32 k-points): 7 to 14 s each on 16 vCPUs (AMD EPYC), summing to 5.8 min.", "Our DFT code, r²SCAN DFPT permittivity and Born charges with their ground state (13 atoms, 50 k-points, 50-point k-mesh for the density and further k-points of its own for the field's response): 8 s on 16 vCPUs (AMD EPYC).", "phonopy, phonon spectrum and thermal properties from given force constants (13 atoms): 3 s on 4 vCPUs (AMD EPYC).", "phonopy, phonon density of states from given force constants (13 atoms): 2 s on 4 vCPUs (AMD EPYC).", "Together these used 1.9 vCPU-hours."]}}